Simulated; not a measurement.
{"formula": "Tl3PrTm2Se6", "space_group": "C2/m", "property": "refractive index and optical absorption", "method": {"name": "r²SCAN+rVV10 by independent particles, moved to HSE06's gap, without excitons, local fields, phonons or spin–orbit coupling", "program": "our DFT code", "known_error": "We have no test with 4f electrons held in the core, and in our tests on 54 other crystals with direct gaps over 1.2 eV, it missed the refractive index measured below the gap by 3% on average."}, "notes": ["If p, d or f levels of Tl form a band edge, spin–orbit coupling mixes them, which can brighten a weak or forbidden transition, though not one that parity forbids. The 4f electrons of Pr and Tm are held in the core, so every transition from or to them is missing, and the real crystal can absorb light below these onsets.", "The onsets share the error of HSE06's gap. In our tests on six semiconductors with 4f electrons in the core, HSE06's gap was narrower than the measured one, mostly an edge of absorption, by 0.35 eV on average and by up to 0.6.", "Coordinates of k are in the reciprocal axes of the conventional cell.", "The remaining notes are on the crystal's structure and ground state.", "Pr and Tm are calculated as trivalent, with their 4f electrons held in the core, so those moments and levels are left out. Their PAW files are pslibrary's, regenerated with an added f projector that was set by agreement with VASP.", "Tm's empty 4f level may really lie below the conduction band, and narrow the gap.", "The gap in r²SCAN+rVV10 is typically 20 to 30% too narrow, by our tests.", "The ground state's values with spin–orbit coupling are our DFT code's without it, plus the changes that VASP finds in r²SCAN, since our DFT code can't add it with our PAW files that hold 4f electrons in the core."], "caution": "Some of these results are doubtful; see the notes after them.", "values": {"refractive_index_at_long_wavelengths": 2.74, "electronic_permittivity": 7.51, "refractive_index_at_589_nm": 3.0, "refractive_index_at_589_nm_by_polarisation": {"along b": 2.97, "along a": 2.97, "perpendicular to the ab plane": 3.07}, "birefringence_at_long_wavelengths": 0.083, "birefringence_at_589_nm": 0.106, "abbe_number": null, "onset_of_direct_absorption_at_1_per_μm_eV": 2.78, "onset_above_band_gap_eV": 1.07, "onset_of_direct_absorption_at_10_per_μm_eV": 3.37, "direct_absorption_at_589_nm_per_μm": 0.046, "efficiency_of_an_ideal_solar_cell_0.5_μm_thick_by_direct_absorption_percent": 5.0}, "structure": {"cell": {"a": 7.201, "b": 12.461, "c": 8.05, "beta": 107.33}, "sites": [["Tl", "2a", 0, 0, 0], ["Tl", "4g", 0, 0.3372, 0], ["Pr", "2d", 0, 0.5, 0.5], ["Tm", "4h", 0, 0.167, 0.5], ["Se", "4i", 0.22, 0, 0.7041], ["Se", "8j", 0.2432, 0.3261, 0.7079]], "relaxed_in": "r²SCAN+rVV10", "starting_structure": "a calculated one from the Alexandria database"}, "ground_state": {"method": "r²SCAN+rVV10", "program": "our DFT code", "energy_above_hull_meV_per_atom": 6, "magnetic_order_without_4f_moments": "none"}, "notes_on_the_results": {"notes": ["Every transition is moved up by 0.28 eV, which makes the least direct gap 2.00 eV, as in HSE06. The band gap in HSE06 is 1.71 eV, and without phonons nothing is absorbed between the two.", "The transition across r²SCAN+rVV10's least direct gap, at the zone-boundary point k = (0, 0, 0.5), is weak: its Kane energy 2|p|²/m is 0.17 eV, as a mean over polarisations. The first transition at that point whose mean Kane energy is 1 eV or more lies 1.11 eV higher.", "Direct absorption that is under 1 per μm, but can still matter in a thick piece, begins at the least direct gap of 2.00 eV.", "The polarisations' onsets lie close together: their spread, from where one reaches 1 per μm to where all do, is 0.06 eV.", "Up to 9 eV, the mean ε₂, smoothed by 0.1 eV, has peaks of 15 at 4.7 eV and 3.4 at 8.0 eV.", "Light of 589 nm lies above the direct gap, so the index there is the real part of a complex one, which we haven't tested and which can change fast with the wavelength. The mean index rises by 0.2540 from 656 to 486 nm, for an Abbe number of 7.9, which doesn't count, since the crystal absorbs at or near those wavelengths.", "Sunlight (AM1.5G) offers 22.3 mA/cm² above the band gap of 1.71 eV, of which a film 500 nm thick on a mirror, with no reflection at its front, absorbs 4.0 by direct transitions. With only the radiative loss of a perfect absorber with that gap, a film's efficiency would be 5.0%.", "Spin–orbit coupling, which is left out, narrows the least direct gap by an estimated 0.15 eV, and may move the onsets by as much."]}, "run_times": {"this_property": ["Our DFT code, HSE06 single point with band energies (12 atoms, 48 k-points, bands at 4 k-points): 5.3 min on 16 vCPUs (Intel Xeon).", "Our DFT code, r²SCAN+rVV10 single point with independent-particle optics (12 atoms, 48 k-points, 161 bands, k·p interpolation between the k-points): 2.9 min on 4 vCPUs (Intel Xeon).", "Our DFT code, r²SCAN+rVV10 single point with independent-particle optics (12 atoms, 48 k-points, 1 k-point for the optics, 38 empty bands): 65 s on 4 vCPUs (Intel Xeon).", "Together these used 1.7 vCPU-hours."]}}